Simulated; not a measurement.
{"formula": "Cs4TlNp3O12", "space_group": "Im-3m", "property": "relaxed structure and formation energy", "method": {"name": "r²SCAN", "program": "dft", "known_error": "On compounds of Pa to Cm in our tests, with or without rVV10, it missed over 50 measured formation enthalpies by 0.07 to 0.08 eV per atom and 147 volumes by 2.2% on average."}, "notes": ["A learned potential took the relaxation's first steps, and DFT finished it. No distortion of lower symmetry was looked for, except any that an order of spins or orbitals brings, so the crystal may be unstable against one.", "The values with spin–orbit coupling rest on a further run, with no atom moved and the spins started along c. All the others leave it out. With Pa to Cm we haven't tested the coupling's effect on the formation energy against measurement, and it can differ much between functionals and between programs.", "The hull is built from a list of measured and predicted phases of these elements, in the same method. Most of those were relaxed by a learned potential and then loosely by DFT, which in a few left the potential's cell as it was.", "In our tests the cohesive energies of Th to Cm missed by up to 1 eV per atom.", "Without spin–orbit coupling, which lowers free atoms of Tl, Pb, Bi and Po, the cohesive energy is too high.", "A label such as O1 counts that element's sites, in the structure's order.", "The formation energy is relative to bcc Cs, hcp Tl, α-Np and O₂ molecules.", "Our list of phases has no other structure of this formula, so none was compared.", "A partly filled 5f shell has several states in r²SCAN, and a calculation can end in one that is up to 0.1 eV per atom above the lowest, with another gap and another ranking of the magnetic orders.", "The moments on neptunium are the spins alone, without the orbital moment, which opposes the spin and is usually as large or larger. The real moments on neptunium, and their order, may be quite different, or they may vanish.", "Neptunium has no stable isotope, so this crystal is radioactive.", "With spin–orbit coupling a gap in r²SCAN is usually too narrow, so it needn't be nearer the real one than the gap without.", "r²SCAN can choose the wrong magnetic order, or give one to a crystal that really has none."], "caution": "Some of these results are doubtful; see the notes after them.", "values": {"formation_energy_eV_per_atom": -2.556, "energy_above_hull_meV_per_atom": 36, "cohesive_energy_eV_per_atom": 5.15, "band_gap_eV": 0.72, "gap_is_direct": false, "least_direct_gap_eV": 0.77, "density_g_per_cm3": 7.53, "volume_Å3_per_atom": 18.07, "magnetic_order": "antiferromagnetic", "kind_of_order_is_decided_in_this_method": true, "net_moment_μB_per_formula_unit": 0.0, "formation_energy_with_spin_orbit_eV_per_atom": -2.578, "band_gap_with_spin_orbit_eV": 0.53, "dimensions_of_bonding": 3, "is_polar": false, "nearest_neighbours_Å": {"Np–O": 1.84, "Tl–O": 2.65, "Cs–O": 3.17}, "neighbours": {"Cs": "12 O (6 at 3.17 and 6 at 3.20 Å) [CsO₁₂ cuboctahedron]", "Tl": "6 O at 2.65 Å [TlO₆ octahedron]", "Np": "6 O (2 at 1.84 and 4 at 2.24 Å, the nearest two 180° apart) [NpO₆ octahedron, uneven bonds]", "O1": "2 Np at 2.24 Å (180° apart) and 4 Cs at 3.17 Å", "O2": "1 Np at 1.84 Å, 1 Tl at 2.65 Å and 4 Cs at 3.20 Å"}, "shortest_distances_of_other_pairs_Å": {"Cs–Tl": 3.89, "Cs–Np": 3.89}, "lowest_mixture_of_other_formulas": [{"formula": "Cs2NpO4", "space_group": "I4/mmm", "share_of_atoms": 0.525, "formation_energy_eV_per_atom": -2.701, "structure_is_from": "the Materials Project"}, {"formula": "Cs2Np2O7", "space_group": "Pbam", "share_of_atoms": 0.275, "formation_energy_eV_per_atom": -2.848, "structure_is_by_analogy": true}, {"formula": "Tl2Np2O7", "space_group": "Imma", "share_of_atoms": 0.138, "formation_energy_eV_per_atom": -2.484, "structure_is_by_analogy": true}, {"formula": "Tl2O3", "space_group": "Ia-3", "share_of_atoms": 0.062, "formation_energy_eV_per_atom": -0.783, "structure_is_from": "the Materials Project"}], "energy_above_that_mixture_meV_per_atom": 36}, "structure": {"cell": {"a": 8.975}, "sites": [["Cs", "8c", 0.25, 0.25, 0.25], ["Tl", "2a", 0, 0, 0], ["Np", "6b", 0, 0.5, 0.5], ["O", "12d", 0.25, 0, 0.5], ["O", "12e", 0.2952, 0, 0]], "relaxed_in": "r²SCAN", "before_relaxation": {"source": "a calculated one from the Alexandria database", "space_group": "Im-3m", "cell": {"a": 9.05}, "sites": [["Cs", "8c", 0.25, 0.25, 0.25], ["Tl", "2a", 0, 0, 0], ["Np", "6b", 0, 0.5, 0.5], ["O", "12d", 0.25, 0, 0.5], ["O", "12e", 0.2941, 0, 0]]}}, "notes_on_the_results": {"notes": ["Through its 6 O, Tl shares corners with 6 Np. Through its 6 O, Np shares corners with 2 Tl and 4 Np (Np–O–Np 180°). That count leaves out Cs.", "The starting structure's symmetry leaves electrons in a partly filled degenerate level, so strains that split it were tried too, and led to this state.", "Spin–orbit coupling, which the search of orders leaves out, splits an f shell's levels by itself, so the real crystal may gain nothing by distorting.", "A distortion to a lower symmetry strains the crystal by up to 0.3% and shifts atoms by up to 0.09 Å, which is averaged out in the structure that is given. Before that averaging, 1/3 of Np has 6 O (2 at 1.84 and 4 at 2.16 Å) and 2/3 has 6 O (2 at 1.83, 2 at 2.24 and 2 at 2.34 Å).", "The band gap is indirect, from Γ to H. The least direct gap lies at N. r²SCAN puts the filled 5f levels of neptunium too high and the empty ones too low, so the real gap may be much wider than r²SCAN's, as it was by 1.5 to 2 eV in our tests of three dioxides.", "Spin–orbit coupling changes the gap by at most a third, and on average narrows the direct gaps by under a third of the least one, so the bands are taken not to be inverted by it."]}, "run_times": {"relaxation_and_ground_state": ["The learned potential PET-OMat, first guess at the structure, which DFT may not use (20 atoms): 6 s on 4 vCPUs (AMD EPYC).", "r²SCAN single point, 18 runs: from 24 s to 2.1 min (both of those: 20 atoms, 32 k-points, spin-polarised, light settings) on 4 vCPUs, summing to 20 min.", "r²SCAN single point, 23 runs (spin-polarised): from 23 s (40 atoms, 32 k-points, light settings) to 2.7 min (20 atoms, 32 k-points, light settings) on 16 vCPUs (Intel Xeon), summing to 26 min.", "r²SCAN relaxation, 4 runs (20 atoms, spin-polarised): from 61 s (5×5×5 k-mesh, 5 steps) to 5.4 min (5×5×5 k-mesh, 10 steps) on 16 vCPUs (Intel Xeon), summing to 11 min.", "r²SCAN single point with band energies, 3 runs (20 atoms, spin-polarised): from 44 s (32 k-points, bands at 13 k-points) to 66 s (5×5×5 k-mesh, bands at 64 k-points) on 16 vCPUs (Intel Xeon), summing to 2.7 min.", "r²SCAN+SOC single point with band energies, 2 runs (20 atoms, 32 k-points): 4.2 min (bands at 13 k-points) and 12 min (with a search for the band edges over many further k-points) on 16 vCPUs (Intel Xeon).", "Together these used 16 vCPU-hours."]}}